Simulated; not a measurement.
{"formula": "Li2MgGeSe4", "space_group": "Pmn2_1", "property": "relaxed structure and formation energy", "method": {"name": "r²SCAN", "program": "dft", "known_error": "On compounds other than oxides and halides in our tests, it missed measured formation enthalpies by 0.06 eV per atom and volumes by 1.6% on average. Its competing phases and elements may have used any of our builds. Put on one zero, their energies agreed within 0.13 meV per atom in nine of ten, but about one magnetic run in fifty ended in another state."}, "notes": ["A learned potential took the relaxation's first steps, and DFT finished it. No distortion of lower symmetry was looked for, except any that an order of spins or orbitals brings, so the crystal may be unstable against one.", "The hull is built from a list of measured and predicted phases of these elements, in the same method. Most of those were relaxed by a learned potential and then loosely by DFT, which in a few left the potential's cell as it was.", "A label such as Se1 counts that element's sites, in the structure's order.", "The formation energy is relative to bcc Li, hcp Mg, diamond Ge and trigonal Se.", "Our list of phases has no other structure of this formula, so none was compared.", "The gap in r²SCAN is typically 20 to 30% too narrow, by our tests."], "structure": {"cell": {"a": 8.07, "b": 7.213, "c": 6.671}, "sites": [["Li", "4b", 0.245, 0.1714, 0], ["Mg", "2a", 0, 0.3525, 0.4944], ["Ge", "2a", 0, 0.6704, 1.0006], ["Se", "2a", 0, 0.3623, 0.8836], ["Se", "2a", 0, 0.6829, 0.3545], ["Se", "4b", 0.2364, 0.8317, 0.8824]], "relaxed_in": "r²SCAN", "before_relaxation": {"source": "a calculated one from the Alexandria database", "space_group": "Pmn2_1", "cell": {"a": 8.134, "b": 7.279, "c": 6.74}, "sites": [["Li", "4b", 0.245, 0.1717, 0], ["Mg", "2a", 0, 0.3521, 0.4927], ["Ge", "2a", 0, 0.6701, 0.999], ["Se", "2a", 0, 0.361, 0.8814], ["Se", "2a", 0, 0.6827, 0.354], ["Se", "4b", 0.2371, 0.833, 0.8809]]}}, "values": {"formation_energy_eV_per_atom": -1.058, "energy_above_hull_meV_per_atom": 0, "cohesive_energy_eV_per_atom": 3.41, "band_gap_eV": 2.25, "gap_is_direct": false, "least_direct_gap_eV": 2.31, "density_g_per_cm3": 3.65, "volume_Å3_per_atom": 24.27, "magnetic_order": "none", "dimensions_of_bonding": 3, "is_polar": true, "nearest_neighbours_Å": {"Ge–Se": 2.36, "Li–Se": 2.51, "Mg–Se": 2.56}, "neighbours": {"Li": "4 Se at 2.51 to 2.57 Å [LiSe₄ tetrahedron, angles 107 to 114°]", "Mg": "4 Se (1 at 2.56, 1 at 2.60 and 2 at 2.62 Å) [MgSe₄ tetrahedron]", "Ge": "4 Se (2 at 2.36 and 2 at 2.37 Å) [GeSe₄ tetrahedron]", "Se1": "1 Ge at 2.36 Å, 2 Li at 2.53 Å and 1 Mg at 2.60 Å", "Se2": "1 Ge at 2.36 Å, 2 Li at 2.51 Å and 1 Mg at 2.56 Å", "Se3": "1 Ge at 2.37 Å, 2 Li at 2.56 and 2.57 Å and 1 Mg at 2.62 Å"}, "shortest_distances_of_other_pairs_Å": {"Li–Li": 3.95}, "lowest_mixture_of_other_formulas": [{"formula": "Li4GeSe4", "space_group": "P4_2/nmc", "share_of_atoms": 0.562, "formation_energy_eV_per_atom": -1.101, "structure_is_by_analogy": true}, {"formula": "Mg2GeSe4", "space_group": "Pnma", "share_of_atoms": 0.438, "formation_energy_eV_per_atom": -0.992, "structure_is_from": "the Materials Project"}], "energy_above_that_mixture_meV_per_atom": -5}, "measured": ["Measured on Li2MgGeSe4 (orthorhombic): density 3.686 g/cm³ (single crystal, 153 K, calculated from X-ray cell)."], "notes_on_the_results": {"notes": ["Through its 4 Se, Li shares corners with 4 Li (Li–Se–Li 103 to 110°), 4 Mg and 4 Ge. Through its 4 Se, Mg shares corners with 8 Li and 4 Ge. Through its 4 Se, Ge shares corners with 8 Li and 4 Mg.", "The relaxed crystal is itself among the listed phases, one from Alexandria.", "No moments survive from a start with parallel spins.", "The band gap is indirect, from Γ to a point near k = (0, 0, 0.38). The least direct gap lies at Γ. Here k is in the reciprocal axes of the conventional cell."]}, "run_times": {"relaxation_and_ground_state": ["The learned potential PET-MAD, first guess at the structure, which DFT may not use (16 atoms): 11 s on 4 vCPUs (AMD EPYC).", "r²SCAN single point, 2 runs (16 atoms): 40 s (96 k-points) and 52 s (36 k-points, spin-polarised) on 4 vCPUs (Intel Xeon).", "r²SCAN relaxation (16 atoms, 36 k-points, 5 steps): 6 s on 16 vCPUs (AMD EPYC).", "r²SCAN single point with band energies (16 atoms, 36 k-points, bands at 72 k-points): 22 s on 16 vCPUs (Intel Xeon).", "r²SCAN single point with band energies (16 atoms, 36 k-points, bands at 13 k-points): 34 s on 4 vCPUs (Intel Xeon).", "Together these used 17 vCPU-minutes."]}}